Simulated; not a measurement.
{"formula": "Zr3Co2Ga3", "space_group": "Cmcm", "property": "Bader charges", "method": {"name": "r²SCAN, with Bader's analysis of the density", "program": "our DFT code", "known_error": "In our tests on over 100 crystals, our DFT code's and VASP's mean charges of an element differed by 0.01 e in the median, and by about 0.3 e at most, in perchlorates, where our DFT code's match a calculation with all the electrons."}, "notes": ["Sites are numbered by element in the order of the structure's list, and are given only where an element's atoms differ by 0.05 e or more.", "A Bader charge is not an oxidation state: in a salt it's usually smaller, and in an alloy it also counts how the atoms share the space.", "Our own script averages the atoms' charges, and gives any maximum of the density on a bond between two like atoms of a non-metal or metalloid to those atoms.", "Electrons between the atoms, as in an electride, count as an atom's unless the density has a maximum there.", "The remaining notes are on the crystal's structure and ground state.", "r²SCAN puts the magnetic metals Cr, Fe and Co too low in energy beside many of their compounds, so one that has been made can seem unstable, most of all where that element is among its competing phases.", "r²SCAN can give a metal moments that are too large, or that the real one lacks, and can choose the wrong order."], "caution": "The crystal's structure or ground state is in some doubt; see the notes after the results.", "structure": {"cell": {"a": 3.995, "b": 9.874, "c": 13.559}, "sites": [["Zr", "4c", 0, 0.1507, 0.25], ["Zr", "8f", 0, 0.4261, 0.1121], ["Co", "8f", 0, 0.2961, 0.6104], ["Ga", "4c", 0, 0.8596, 0.25], ["Ga", "8f", 0, 0.1292, 0.0347]], "relaxed_in": "r²SCAN", "starting_structure": "a calculated one from the Alexandria database"}, "values": {"mean_charges_e": {"Zr": 1.48, "Co": -0.99, "Ga": -0.83}, "charges_of_unlike_sites_e": {"Ga1": -1.3, "Ga2": -0.59}, "mean_basin_volumes_Å3": {"Zr": 15.0, "Co": 16.6, "Ga": 18.5}}, "ground_state": {"method": "r²SCAN", "program": "our DFT code", "energy_above_hull_meV_per_atom": 72, "magnetic_order": "antiferromagnetic"}, "notes_on_the_results": {"notes": ["The remaining notes are on the crystal's structure and ground state.", "In its magnetic order, a distortion strains the crystal by up to 0.2% and shifts atoms by up to 0.02 Å, which is averaged out in the structure that is given."]}, "run_times": {"this_property": ["Our DFT code, r²SCAN single point with Bader charges (32 atoms, 160 k-points, spin-polarised): 4.2 min on 16 vCPUs (Intel Xeon)."]}}